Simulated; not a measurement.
{"formula": "Cs2RbBi2Cl9", "space_group": "P321", "property": "relaxed structure and formation energy", "method": {"name": "r²SCAN+rVV10", "program": "dft"}, "notes": ["A learned potential took the relaxation's first steps, and DFT finished it. No distortion of lower symmetry was looked for, except any that an order of spins or orbitals brings, so the crystal may be unstable against one.", "The values with spin–orbit coupling rest on a further run, with no atom moved. All the others leave it out. In our tests on four compounds of Pb, formation energies lay 0.12 eV per atom below measured enthalpies on average without the coupling, and 0.03 below with it.", "The hull is built from a list of measured and predicted phases of these elements, in the same method. Most of those were relaxed by a learned potential and then loosely by DFT, which in a few left the potential's cell as it was.", "Without spin–orbit coupling, which lowers free atoms of Tl, Pb, Bi and Po, the cohesive energy is too high.", "A label such as Cl1 counts that element's sites, in the structure's order.", "The formation energy is relative to bcc Cs, bcc Rb, rhombohedral Bi and Cl₂ molecules.", "Our list of phases has no other structure of this formula, so none was compared.", "Without spin–orbit coupling, the gap in r²SCAN+rVV10 of a compound of Pb, Bi or Po can be far wider than the real one, as it is in PbTe and Bi₂Te₃.", "With spin–orbit coupling a gap in r²SCAN+rVV10 is usually too narrow, so it needn't be nearer the real one than the gap without."], "structure": {"cell": {"a": 7.523, "c": 9.361}, "sites": [["Cs", "2d", "1/3", "2/3", 0.3409], ["Rb", "1a", 0, 0, 0], ["Bi", "2d", "1/3", "2/3", 0.8105], ["Cl", "3e", 0.453, 0, 0], ["Cl", "6g", 0.152, 0.8204, 0.6632]], "relaxed_in": "r²SCAN+rVV10", "before_relaxation": {"source": "a calculated one, made by putting other elements into a structure from the Materials Project or the Crystallography Open Database and relaxing it with the learned potential PET-OMat", "space_group": "P321", "cell": {"a": 7.827, "c": 9.708}, "sites": [["Cs", "2d", "1/3", "2/3", 0.3516], ["Rb", "1a", 0, 0, 0], ["Bi", "2d", "1/3", "2/3", 0.8255], ["Cl", "3e", 0.4296, 0, 0], ["Cl", "6g", 0.1377, 0.7885, 0.6765]]}}, "values": {"formation_energy_eV_per_atom": -1.769, "energy_above_hull_meV_per_atom": 15, "cohesive_energy_eV_per_atom": 3.15, "band_gap_eV": 3.47, "gap_is_direct": true, "least_direct_gap_eV": 3.47, "density_g_per_cm3": 3.94, "volume_Å3_per_atom": 32.77, "magnetic_order": "none", "formation_energy_with_spin_orbit_eV_per_atom": -1.71, "band_gap_with_spin_orbit_eV": 2.39, "least_direct_gap_with_spin_orbit_eV": 2.53, "dimensions_of_bonding": 3, "is_polar": false, "nearest_neighbours_Å": {"Bi–Cl": 2.58, "Rb–Cl": 3.41, "Cs–Cl": 3.66}, "neighbours": {"Cs": "12 Cl at 3.66 to 3.88 Å [CsCl₁₂ cuboctahedron]", "Rb": "12 Cl (3 at 3.41, 6 at 3.82 and 3 at 4.11 Å) [RbCl₁₂ cuboctahedron]", "Bi": "6 Cl (3 at 2.58 and 3 at 2.83 Å) [BiCl₆ octahedron, angles 85 to 94°]", "Cl1": "2 Bi at 2.83 Å (166° apart), 2 Rb at 3.41 and 4.11 Å and 2 Cs at 3.88 Å", "Cl2": "1 Bi at 2.58 Å, 3 Cs (1 at 3.66, 1 at 3.73 and 1 at 3.87 Å) and 1 Rb at 3.82 Å"}, "lowest_mixture_of_other_formulas": [{"formula": "Cs3Bi2Cl9", "space_group": "Pnma", "share_of_atoms": 0.625, "formation_energy_eV_per_atom": -1.798, "structure_is_from": "the Materials Project"}, {"formula": "Rb2BiCl5", "space_group": "Pnma", "share_of_atoms": 0.286, "formation_energy_eV_per_atom": -1.843, "structure_is_from": "Alexandria"}, {"formula": "CsBi2Cl7", "space_group": "Pnma", "share_of_atoms": 0.089, "formation_energy_eV_per_atom": -1.507, "structure_is_by_analogy": true}], "energy_above_that_mixture_meV_per_atom": 15}, "notes_on_the_results": {"notes": ["Through its 6 Cl, Bi shares corners with 3 Bi (Bi–Cl–Bi 166°). That count leaves out Cs and Rb.", "No moments survive from a start with parallel spins.", "The band gap is direct, at Γ."], "on_the_method": {"known_error": "On compounds with a large volume per atom in our tests, it missed measured formation enthalpies by 0.06 eV per atom and volumes by 1.7% on average. Its competing phases and elements may have used any of our builds. Put on one zero, their energies agreed within 0.13 meV per atom in nine of ten, but about one magnetic run in fifty ended in another state."}}, "run_times": {"relaxation_and_ground_state": ["The learned potential PET-MAD, first guess at the structure, which DFT may not use (14 atoms): 20 s on 4 vCPUs (Intel Xeon).", "r²SCAN+rVV10 single point, 3 runs (14 atoms): from 7 s (18 k-points) to 18 s (18 k-points, spin-polarised) on 4 vCPUs, summing to 38 s.", "r²SCAN+rVV10 relaxation (14 atoms, 18 k-points, 7 steps): 39 s on 4 vCPUs (Intel Xeon).", "r²SCAN+rVV10 single point with band energies (14 atoms, 18 k-points, bands at 24 k-points): 10 s on 16 vCPUs (Intel Xeon).", "r²SCAN+rVV10 single point with band energies (14 atoms, 18 k-points, bands at 4 k-points): 16 s on 4 vCPUs (Intel Xeon).", "r²SCAN+rVV10+SOC single point with band energies, 2 runs (14 atoms, 18 k-points): 13 s (with a search for the band edges over many further k-points) and 23 s (bands at 9 k-points) on 16 vCPUs (Intel Xeon).", "Together these used 20 vCPU-minutes."]}}